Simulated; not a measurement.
{"material": "amorphous SiO₂/largely crystalline HfO₂ with an oxide layer of 50% Li and 50% Sr", "family": "dipole layers between amorphous silica and largely crystalline hafnia", "design": {"dopant": "Sr", "codopant": "Li", "share": 50}, "added_cations_1e14_per_cm2": {"Li": 3.63, "Sr": 3.63}, "method": "Learned potentials made this structure. NEP89 quenched the two films, and PET-MAD relaxed them, and then, with every mass set to 25 u, melted the middle of the stack at 5000 K, held it at 3200 K for 4.5 ps, cooled it to 1400 K in 9 ps and then to 100 K, and relaxed it. r²SCAN at 500 eV (PAW, Γ point, dipole correction) then relaxed it for up to 12 steps, towards 0.12 eV/Å. Atoms tagged 0 stayed where the potentials put them, and those tagged 2 moved as one body. The undoped stacks' and crystalline oxides' values were calculated beforehand in the DFT code, with the same PAW files. A threshold shift is the vacuum step of a blank, which is the same stack with a layer of HfO₂, less this stack's.", "check_against_measurements": "This method missed its check: for six elements, differences between mean shifts were 0.32 V off, where 0.25 was allowed and predicting no change gives 0.44. That supports a large change's direction, and not its size. The other quantities are unchecked. No measured shift was compared for Li. Measured with Sr alone, in other stacks: the most negative of five caps of unknown dose (Kirsch et al., Applied Physics Letters, 2008), whose shifts were 0.25 to 0.6 V in size (Sivasubramani et al., VLSI Symposium 2007).", "limits": "There is no silicon channel, gate metal or fixed charge, and the layer was put at the interface by hand. The potentials have no explicit long-range electrostatics. PET-MAD's energies favour large dipoles more than r²SCAN's do, so it probably exaggerates differences between layers. The slab's free faces can set its gap. The melt's height is fixed by an assumed volume for each oxide, which the added thickness mostly repeats.", "note": "This is one small glass. Its step scatters from glass to glass by 0.6 to 1.2 V, depending on the layer, so only the mean of many is a prediction. A state's shares are as the DFT code divides it among the atoms, and another division would give other shares.", "zero_of_the_shifts": "The blank only adds HfO₂ to HfO₂, which should shift nothing, yet its vacuum step lies 0.26 ± 0.05 V from that of the stack with no layer, for an unknown cause. So the zero of these shifts is unsure by about that much, and those from the blank were mostly more negative than the measured ones.", "threshold_shift_of_all_cells_V": {"mean": -0.884, "standard_error": 0.082, "cells": 128, "mean_from_the_stack_with_no_layer": -0.619}, "r2SCAN": {"vacuum_step_hafnia_less_silica_eV": 0.197, "slab_gap_eV": 4.108, "highest_filled_state_shares": {"O": 0.95, "Si": 0.0, "Hf": 0.05, "Li": 0.0, "Sr": 0.0}, "lowest_empty_state_shares": {"O": 0.71, "Si": 0.22, "Hf": 0.02, "Li": 0.02, "Sr": 0.04}, "threshold_shift_V": -1.562, "largest_force_left_eV_per_angstrom": 0.237, "dopants": {"Li": {"effective_coordination_number": 3.41, "oxygen_bond_angstrom": 1.998, "share_of_its_oxygens_on_Si": 0.62, "share_of_its_oxygens_on_Hf": 0.69}, "Sr": {"effective_coordination_number": 5.58, "oxygen_bond_angstrom": 2.569, "share_of_its_oxygens_on_Si": 0.67, "share_of_its_oxygens_on_Hf": 0.54}}, "Si_O_Si_bridges": 41, "oxygens_on_one_Si": 14, "O_O_bonds": 0}, "structure_from_the_learned_potentials": {"cell_angstrom": [10.5, 10.5, 28.0], "elements": "O O O O O Si Si O Si Si Si Si O O O O O O Si O O O Si O Si Si O Si Si O O O O O O Si O O O O Si O O O O Si Si Si O O O Si Si Si O O O O O O O Si O O O Si O O Si Si O O Hf O O O Hf Hf O O O O Hf O O Hf O O Hf O Hf O O O Hf O O O O O Hf Hf O O O O O O O Hf O O O O O O O Hf Hf Hf Hf O O O O O Hf O O Hf Hf O O Hf Hf O O Hf Hf O Hf Hf O O O Li O Li Sr O Li O Li Sr O Sr Sr O", "tags": "00011101110100101100001110110011101000110001010010101100001001111000111112211211212111211122221112222112222221121112112221112222221211211211122111111111111111", "positions_angstrom": [[0.65, 7.372, 8.508], [7.923, 1.244, 8.737], [8.606, 9.774, 5.724], [1.786, 2.585, 12.737], [2.631, 10.167, 11.119], [7.617, 6.832, 9.921], [7.054, 9.508, 6.167], [6.358, 7.624, 10.533], [7.96, 2.867, 9.153], [5.053, 6.965, 11.267], [3.577, 5.791, 7.099], [1.25, 1.067, 15.484], [9.646, 9.429, 8.032], [1.666, 3.479, 5.172], [9.001, 7.705, 10.03], [0.365, 2.667, 7.27], [7.526, 3.794, 12.731], [3.759, 7.882, 10.974], [6.63, 6.561, 6.902], [2.725, 1.775, 6.794], [2.504, 6.864, 6.5], [7.392, 6.573, 8.347], [0.523, 1.508, 12.727], [0.477, 1.073, 11.156], [5.799, 1.1, 15.287], [6.426, 0.661, 8.474], [5.442, 0.853, 9.797], [8.601, 4.31, 11.653], [10.016, 9.482, 6.464], [9.395, 3.806, 5.399], [8.978, 3.3, 10.337], [9.952, 4.805, 12.391], [1.075, 0.463, 13.912], [0.58, 0.2, 6.28], [4.932, 1.904, 14.242], [1.262, 1.297, 7.283], [8.175, 3.65, 7.712], [7.003, 2.709, 5.473], [6.512, 3.156, 9.886], [4.773, 5.539, 10.488], [0.353, 3.848, 6.123], [1.536, 0.612, 8.712], [5.041, 6.431, 7.191], [4.074, 3.258, 9.203], [3.737, 4.37, 6.353], [2.97, 8.842, 12.082], [5.783, 1.675, 5.782], [3.136, 2.977, 5.788], [7.928, 5.561, 10.808], [4.432, 2.27, 5.055], [9.534, 1.846, 13.16], [7.929, 3.869, 6.126], [3.585, 4.69, 9.776], [1.341, 0.074, 10.255], [6.676, 9.743, 7.74], [6.801, 7.912, 5.997], [5.627, 1.62, 7.417], [6.175, 0.134, 5.34], [3.983, 9.474, 13.171], [0.434, 5.36, 6.74], [0.163, 8.031, 6.047], [10.123, 8.45, 9.17], [0.506, 9.175, 10.265], [3.418, 4.525, 13.449], [1.833, 7.876, 12.695], [0.928, 6.899, 6.953], [2.892, 5.455, 8.53], [7.207, 5.324, 6.015], [5.089, 2.423, 10.181], [3.024, 3.526, 12.282], [2.469, 4.428, 10.953], [4.326, 2.659, 11.628], [10.188, 2.58, 17.555], [1.612, 0.108, 20.932], [10.356, 8.213, 22.942], [6.924, 6.505, 19.247], [5.26, 8.313, 14.354], [3.36, 1.524, 21.416], [10.462, 9.304, 18.88], [10.214, 1.323, 19.322], [6.861, 0.155, 22.887], [2.766, 1.556, 15.648], [10.358, 6.773, 21.419], [5.155, 6.275, 17.298], [5.229, 3.601, 17.119], [8.726, 5.234, 18.788], [5.108, 7.888, 21.128], [0.734, 10.436, 16.54], [1.479, 0.101, 18.715], [5.317, 1.014, 16.914], [5.109, 9.361, 22.517], [8.62, 5.359, 20.933], [3.359, 0.155, 22.888], [8.606, 7.885, 21.131], [3.265, 2.836, 17.296], [3.522, 1.341, 19.218], [8.648, 1.231, 17.415], [6.855, 8.214, 22.945], [5.108, 2.639, 21.125], [6.86, 5.404, 22.888], [5.109, 4.11, 22.516], [1.674, 5.371, 18.695], [5.323, 6.882, 12.86], [10.362, 5.404, 22.892], [3.359, 5.406, 22.89], [3.36, 8.215, 22.943], [8.62, 0.108, 20.933], [1.611, 5.358, 20.933], [10.361, 0.153, 22.89], [6.999, 7.476, 17.293], [0.019, 4.106, 18.786], [8.609, 2.636, 21.13], [3.426, 6.592, 19.301], [3.097, 9.479, 18.357], [1.756, 6.912, 17.306], [1.608, 7.886, 21.132], [3.778, 7.8, 15.521], [3.647, 7.696, 17.58], [3.357, 6.775, 21.417], [6.856, 6.775, 21.419], [1.609, 9.36, 22.518], [7.171, 2.01, 15.418], [6.91, 3.917, 19.088], [3.369, 4.08, 18.974], [5.114, 0.112, 20.932], [10.361, 2.963, 22.94], [8.609, 9.359, 22.518], [6.857, 2.965, 22.941], [1.612, 2.636, 21.128], [1.611, 4.109, 22.517], [8.773, 10.332, 18.88], [3.361, 2.964, 22.942], [5.465, 8.751, 18.039], [5.191, 5.017, 18.848], [6.858, 1.526, 21.417], [10.404, 6.474, 19.359], [0.145, 2.307, 15.571], [8.612, 4.11, 22.517], [4.984, 0.044, 18.76], [6.784, 1.068, 19.188], [6.964, 2.542, 17.581], [10.36, 1.523, 21.416], [5.11, 5.36, 20.931], [8.538, 3.791, 17.184], [8.746, 6.5, 17.281], [9.678, 3.481, 14.093], [2.089, 4.343, 16.783], [10.38, 7.66, 17.92], [0.805, 6.346, 11.186], [1.575, 1.948, 17.908], [3.454, 0.858, 13.806], [8.055, 9.185, 17.425], [7.713, 2.087, 13.265], [2.096, 6.092, 14.948], [6.722, 7.394, 15.32], [5.721, 4.294, 14.288], [8.807, 10.429, 15.39], [6.238, 10.095, 14.819]]}, "structure_after_r2SCAN": {"cell_angstrom": [10.5, 10.5, 28.0], "elements": "O O O O O Si Si O Si Si Si Si O O O O O O Si O O O Si O Si Si O Si Si O O O O O O Si O O O O Si O O O O Si Si Si O O O Si Si Si O O O O O O O Si O O O Si O O Si Si O O Hf O O O Hf Hf O O O O Hf O O Hf O O Hf O Hf O O O Hf O O O O O Hf Hf O O O O O O O Hf O O O O O O O Hf Hf Hf Hf O O O O O Hf O O Hf Hf O O Hf Hf O O Hf Hf O Hf Hf O O O Li O Li Sr O Li O Li Sr O Sr Sr O", "tags": "00011101110100101100001110110011101000110001010010101100001001111000111112211211212111211122221112222112222221121112112221112222221211211211122111111111111111", "positions_angstrom": [[0.65, 7.372, 8.508], [7.923, 1.244, 8.737], [8.606, 9.774, 5.724], [1.866, 2.876, 12.784], [2.844, 10.083, 10.944], [7.687, 6.858, 9.899], [7.054, 9.508, 6.167], [6.438, 7.724, 10.431], [7.982, 2.867, 9.159], [5.195, 6.916, 11.107], [3.577, 5.791, 7.099], [2.076, 0.901, 15.093], [9.646, 9.429, 8.032], [1.666, 3.479, 5.172], [9.039, 7.75, 10.03], [0.365, 2.667, 7.27], [8.113, 3.925, 12.819], [3.828, 7.744, 10.878], [6.63, 6.561, 6.902], [2.725, 1.775, 6.794], [2.504, 6.864, 6.5], [7.392, 6.573, 8.347], [0.838, 1.598, 12.676], [0.838, 1.252, 11.085], [6.584, 1.048, 14.92], [6.426, 0.661, 8.474], [5.438, 0.795, 9.775], [8.899, 4.46, 11.516], [10.016, 9.482, 6.464], [9.395, 3.806, 5.399], [9.062, 3.32, 10.257], [10.302, 5.116, 11.858], [1.613, 0.402, 13.543], [0.58, 0.2, 6.28], [5.901, 1.932, 13.792], [1.262, 1.297, 7.283], [8.175, 3.65, 7.712], [7.003, 2.709, 5.473], [6.553, 3.081, 9.962], [4.984, 5.535, 10.241], [0.353, 3.848, 6.123], [1.536, 0.612, 8.712], [5.041, 6.431, 7.191], [4.144, 3.226, 9.173], [3.737, 4.37, 6.353], [3.281, 8.879, 12.0], [5.783, 1.675, 5.782], [3.136, 2.977, 5.788], [7.893, 5.55, 10.756], [4.432, 2.27, 5.055], [9.816, 1.687, 13.11], [7.929, 3.869, 6.126], [3.716, 4.685, 9.709], [1.495, 0.081, 10.243], [6.676, 9.743, 7.74], [6.801, 7.912, 5.997], [5.627, 1.62, 7.417], [6.175, 0.134, 5.34], [4.518, 9.474, 12.843], [0.434, 5.36, 6.74], [0.163, 8.031, 6.047], [10.162, 8.491, 9.19], [0.546, 9.239, 10.283], [3.885, 4.524, 13.367], [2.165, 8.004, 12.755], [0.928, 6.899, 6.953], [2.892, 5.455, 8.53], [7.207, 5.324, 6.015], [5.113, 2.356, 10.173], [3.222, 3.58, 12.289], [2.721, 4.51, 10.975], [4.313, 2.487, 11.599], [11.041, 2.428, 17.204], [2.475, -0.05, 20.496], [11.219, 8.056, 22.506], [7.759, 6.39, 18.769], [5.876, 8.308, 14.005], [4.222, 1.367, 20.979], [11.308, 9.152, 18.456], [11.096, 1.151, 18.898], [7.724, -0.003, 22.45], [3.579, 1.472, 15.09], [11.22, 6.616, 20.982], [5.965, 6.118, 16.814], [6.072, 3.481, 16.712], [9.558, 5.116, 18.339], [5.971, 7.73, 20.692], [1.728, 10.198, 16.134], [2.337, -0.075, 18.288], [6.03, 0.926, 16.505], [5.972, 9.203, 22.08], [9.482, 5.202, 20.496], [4.221, -0.002, 22.452], [9.468, 7.728, 20.694], [4.09, 2.708, 16.878], [4.373, 1.203, 18.788], [9.506, 1.074, 17.031], [7.718, 8.056, 22.508], [5.971, 2.481, 20.688], [7.723, 5.246, 22.451], [5.972, 3.953, 22.079], [2.503, 5.224, 18.295], [5.576, 6.764, 12.659], [11.224, 5.247, 22.456], [4.222, 5.248, 22.454], [4.222, 8.058, 22.506], [9.483, -0.05, 20.496], [2.474, 5.2, 20.496], [11.224, -0.004, 22.454], [7.808, 7.341, 16.811], [0.85, 3.972, 18.399], [9.472, 2.479, 20.694], [4.32, 6.398, 18.873], [3.974, 9.286, 18.123], [2.562, 6.826, 16.99], [2.471, 7.728, 20.695], [4.453, 7.788, 15.189], [4.48, 7.57, 17.217], [4.22, 6.618, 20.981], [7.719, 6.617, 20.982], [2.472, 9.203, 22.081], [7.988, 1.872, 15.147], [7.762, 3.801, 18.676], [4.213, 3.908, 18.548], [5.976, -0.046, 20.495], [11.224, 2.806, 22.503], [9.472, 9.202, 22.081], [7.72, 2.807, 22.505], [2.474, 2.479, 20.692], [2.474, 3.952, 22.081], [9.625, 10.161, 18.452], [4.224, 2.806, 22.505], [6.298, 8.64, 17.524], [6.017, 4.883, 18.412], [7.721, 1.369, 20.98], [11.215, 6.34, 18.913], [0.928, 2.078, 15.266], [9.475, 3.952, 22.08], [5.813, -0.103, 18.358], [7.625, 0.915, 18.762], [7.807, 2.396, 17.217], [11.223, 1.365, 20.979], [5.973, 5.203, 20.494], [9.384, 3.629, 16.75], [9.544, 6.339, 16.778], [9.49, 3.167, 14.313], [2.888, 4.232, 16.417], [11.23, 7.539, 17.507], [1.285, 6.582, 11.008], [2.442, 1.762, 17.441], [4.387, 0.98, 13.296], [8.892, 9.016, 16.999], [7.868, 2.104, 12.955], [2.579, 6.18, 14.678], [7.361, 7.281, 14.832], [6.237, 4.638, 14.222], [9.603, 10.34, 14.937], [6.93, 10.038, 14.406]]}, "run_times": ["melt and quench of 2 cells with the learned potential PET-MAD, 64 runs (158 atoms): 2,682 to 5,552 s each on 4 vCPUs (AMD EPYC, Intel Xeon).", "r²SCAN relaxation, 128 runs (158 atoms): 75 to 1,528 s each on 16 vCPUs (AMD EPYC, Intel Xeon).", "HSE06 single point, 4 runs (158 atoms): 374 to 922 s each on 16 vCPUs (AMD EPYC, Intel Xeon)."]}